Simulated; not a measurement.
{"formula": "Ba5AuP", "space_group": "P2_1/m", "property": "Mössbauer parameters", "of": {"nucleus": "197Au"}, "method": {"name": "r²SCAN+rVV10", "program": "dft", "known_error": "Those of linear gold(I) were 11 to 38% too small, and those of square-planar gold(III) up to 1.9 mm/s off, most of all where the measured one is near zero. These runs use the DFT code's usual PAW data, as the ground state did."}, "notes": ["The hyperfine field rests on the calculated magnetic order, leaves out its orbital and dipolar parts, which can be as large, and isn't given as a value. It has hardly been tested at this nucleus, and may be several times off.", "Spin–orbit coupling is left out, which can move the gradients at and beside Au. In our tests it moved some heavy elements' by next to nothing, and Bi's in Bi₂Se₃ by over half.", "The gradients are those of the magnetic state, whose order, uneven filling of the orbitals or slight distortion can give a site a gradient or an asymmetry that the structure's symmetry forbids.", "The line was fitted to shifts from −1.47 to +2.45 mm/s, so one outside that range may be further off.", "The remaining notes are on the crystal's structure and ground state.", "r²SCAN+rVV10 can give a metal moments that are too large, or that the real one lacks, and can choose the wrong order."], "structure": {"cell": {"a": 8.385, "b": 4.458, "c": 18.32, "beta": 89.16}, "sites": [["Ba", "2e", 0.0398, 0.25, 0.2107], ["Ba", "2e", 0.1236, 0.25, 0.5887], ["Ba", "2e", 0.4074, 0.25, 0.8039], ["Ba", "2e", 0.6053, 0.25, 0.6002], ["Ba", "2e", 0.7822, 0.25, 0.9987], ["Au", "2e", 0.6621, 0.25, 0.3258], ["P", "2e", 0.0901, 0.25, 0.8946]], "relaxed_in": "r²SCAN+rVV10", "starting_structure": "a calculated one from the Alexandria database"}, "values": {"sites": {"Au": {"isomer_shift_mm_per_s": null, "quadrupole_splitting_mm_per_s": -1.58, "Vzz_1e21_V_per_m2": -14.8, "asymmetry": 0.24, "Vzz_axis": "at 88° to its shortest bond (to Ba)", "contact_hyperfine_field_T": null}}}, "ground_state": {"method": "r²SCAN+rVV10", "program": "dft", "energy_above_hull_meV_per_atom": 34, "magnetic_order": "ferrimagnetic"}, "notes_on_the_results": {"notes": ["The parameters are for atoms at rest. Velocities are for the γ ray of 77.3 keV. The splitting has the sign of eQVzz, for the ground level's tabulated quadrupole moment Q of +547 mb (Stone, IAEA, INDC(NDS)-0833, 2021).", "At Au the isomer shift comes out as +7.62 mm/s.", "At Au the calculation gives a contact hyperfine field of size 53.1 T.", "By Löwdin's projections in the DFT code, Au's d orbitals hold 9.69 electrons, and dxy + dx²−y² − (dxz + dyz)/2 − dz² is −0.02, with z along the axis of Vzz. These counts move charge from anions to cations, so they compare only between sites with like neighbours, and to about 0.03 electron. A positive imbalance makes Vzz more positive, but uneven p orbitals, which aren't counted, often outweigh it.", "The isomer shift is against a source in Pt, from the density at the nucleus by a straight line that is fitted to the measured shifts of 12 sites. It misses those by nearly a fifth of their range, so the shift isn't given as a value."]}, "run_times": {"this_property": ["r²SCAN+rVV10 single point with electric field gradients (14 atoms, 288 k-points, spin-polarised): 1.8 min on 16 vCPUs (Intel Xeon).", "r²SCAN+rVV10 single point with electric field gradients on a coarser k-mesh as a check (14 atoms, 140 k-points, spin-polarised): 1.8 min on 16 vCPUs (Intel Xeon).", "r²SCAN+rVV10 single point (14 atoms, 140 k-points, spin-polarised): 16 min on 16 vCPUs (AMD EPYC).", "Together these used 5.4 vCPU-hours."]}}